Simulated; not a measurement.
{"formula": "SrReO3", "space_group": "C2/m", "property": "spin–orbit splittings at the band edges", "method": {"name": "r²SCAN with spin–orbit coupling", "program": "dft", "known_error": "In our tests on 11 semiconductors with no atom heavier than tellurium, r²SCAN's split-off energies were typically 5% under the measured ones (in Carrier and Wei, arXiv:cond-mat/0403409), while its gaps are usually too narrow, and its spin splittings have had only one test against measurement (Sakano et al., arXiv:1205.3005)."}, "notes": ["The bands, and so the gap, were made self-consistent with spin–orbit coupling, with no atom moved.", "The crystal has an inversion, which with time reversal keeps every level twofold, so no band's spins are split.", "Coordinates of k are in the reciprocal axes of the conventional cell."], "structure": {"cell": {"a": 12.711, "b": 5.758, "c": 4.3, "beta": 103.45}, "sites": [["Sr", "4i", 0.1593, 0, 0.2036], ["Re", "4i", 0.4338, 0, 0.2721], ["O", "4g", 0, 0.2854, 0], ["O", "8j", 0.1585, 0.2625, 0.688]], "relaxed_in": "r²SCAN", "starting_structure": "a guess, made by putting other elements into another crystal's structure, and relaxing or resizing it with learned potentials"}, "values": {"r²SCAN_gap_without_the_coupling_eV": 0.91, "r²SCAN_gap_with_the_coupling_eV": 0.88, "valence_top_at": "zone-boundary point k = (0, 0, 0.5)", "conduction_bottom_at": "zone-boundary point k = (0, 0, 0.5)", "valence_spin_splitting_meV": 0, "valence_spin_splitting_coefficient_α_eV_Å": 0, "conduction_spin_splitting_meV": 0, "conduction_spin_splitting_coefficient_α_eV_Å": 0}, "ground_state": {"method": "r²SCAN", "program": "dft", "energy_above_hull_meV_per_atom": 0, "magnetic_order": "none"}, "notes_on_the_results": {"notes": ["Without the coupling, neither edge is a threefold level that lies clear of the other bands, so no split-off energy is given.", "The remaining notes are on the crystal's structure and ground state.", "At its size, the gap in r²SCAN is typically 20 to 40% too narrow, by our tests, and can be under half the real one."]}, "run_times": {"this_property": ["r²SCAN+SOC single point with band energies (10 atoms, 100 k-points, with a search for the band edges over many further k-points): 22 s on 16 vCPUs (Intel Xeon)."]}}